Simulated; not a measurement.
{"molecule": "HOCO", "what": "The cross section and rate for the ionisation of hydroxyformyl radical by electrons, with its polarisability, in the gas", "formula": "CHO2", "smiles": "O[C]=O", "about": "Each species is calculated as one molecule in vacuum, in its lowest form found. Molecules are chosen to fill series, and some have never been made.", "series": ["The ions of the acyl radicals XCO, in the gas"], "method": {"structure": "The lowest form found of the neutral, a doublet, from starts that the learned potential OrbMol-v2 proposed. It was relaxed in ωB97X-D3(BJ), in PySCF.", "cross_section": "The binary-encounter-Bethe (BEB) model of Kim and Rudd (Phys. Rev. A 50, 3954), a formula with no fitted constant, on the binding and kinetic energies of Hartree–Fock orbitals from PySCF 2.15.1. Those are in def2-TZVP. The level with the largest share (98%) of the orbital that ωB97X-D3(BJ)'s ion lacks is moved to ωB97M-V's vertical ionisation energy, as is any that lies above that, and the others keep Hartree–Fock's energies, which are often too deep. The rates depend strongly on those levels, so they're rougher than the peak. It's the total over all the ions that a collision gives, but leaves out excitation followed by autoionisation. Orbitals of like energies are listed together.", "on_G₀W₀'s_levels": "The same sum, on ωB97X-D3(BJ)'s orbitals in that basis, with their binding energies from PySCF's G₀W₀ (density-fitted, by analytic continuation), and with no level moved. Each estimates a band of the photoelectron spectrum, without spin–orbit coupling, though beyond about 20 eV a real band often breaks up into satellites. Levels that DFT puts deeper than 40 eV only keep DFT's energies, and are marked so. A level's make-up is Löwdin's, in the free atoms' orbitals. Each spin has levels of its own, which only roughly stand for the ion's multiplets.", "dipole_and_polarisability": "ωB97M-V without its VV10 term, in PySCF, with all electrons in x2c-TZVPPall and diffuse functions. The polarisability is the electronic part alone, from the dipole in small static fields."}, "checks_against_measurements": ["On 13 measured peak cross sections of main-group molecules (etchants, CO2 and halides of Si, Ga, Ge and Sn), BEB on Hartree–Fock's levels is off by a mean of 1.54 Å² (20.6%), and it misses the limits that were set beforehand (20% in values, 50% in their differences, and 85% of those with the right sign). Its mean signed error is -9.8%, and its largest is 3.71 Å². Its differences between related molecules are 38% off, and 10 of the 11 that are clearly not zero have the right sign. On those 13, BEB on G₀W₀'s levels is off by 22.7%, and misses the limits too. On 7 more (alcohols, oxides of nitrogen and C2H2), which are too few to judge, the two are off by 12.5% and 20.6%, or 16.1% and 19.5% with a rough value for SiMe4.", "The rates, and the cross sections away from the peak, aren't checked.", "On 240 measured photoelectron bands up to 20 eV, of 50 small closed-shell molecules with no metal (matched in order), G₀W₀ is off by a mean of 0.24 eV (1.6%) and at most 1.0 eV, which passes the limit of 3% that was set beforehand. On 58 measured first bands of closed shells, many with heavy atoms, G₀W₀ is off by a mean of 0.15 eV (1.3%) and at most 0.5 eV, which passes the limit of 3% that was set beforehand. Radicals' aren't checked.", "On 16 measured polarisabilities (of hydrides, halides, three metallocenes and OsO4), ωB97M-V is off by a mean of 0.31 Å³ (3.6%), which passes the limit of 6% that was set beforehand, as do its trends. It had no case like this one, so this counts as unchecked."], "vertical_ionisation_energy_eV": {"ωB97M-V": 10.11, "PBE0-D3(BJ)": 10.31, "r²SCAN-D4": 10.28, "B2GP-PLYP-D3(BJ)": 10.08, "CCSD(T)": 9.94}, "Hartree–Fock_orbitals_[binding_eV,kinetic_eV,electrons]": [[11.7, 59.2, 1, "moved to the ionisation energy"], [14.2, 60.2, 2], [14.4, 62.2, 1], [16.1, 64.0, 1], [17.9, 51.2, 2], [18.0, 62.0, 1], [19.5, 55.9, 1], [19.8, 64.6, 1], [20.2, 66.4, 1], [22.9, 57.2, 1], [24.3, 55.7, 1], [38.3, 77.6, 2], [40.7, 70.1, 2], [310.2, 436.2, 2], [561.2, 794.4, 4]], "BEB_cross_section_Å²": {"12 eV": 0.0826, "15 eV": 0.252, "20 eV": 0.839, "30 eV": 2.21, "50 eV": 3.67, "70 eV": 4.23, "100 eV": 4.42, "200 eV": 3.88, "500 eV": 2.46, "1000 eV": 1.54}, "its_peak": {"eV": 100, "Å²": 4.42}, "BEB_rate_coefficient_for_Maxwellian_electrons_m³_per_s": {"kT = 2 eV": {"value": 4.6e-17, "with_the_methods'_highest_and_lowest_ionisation_energies": [4.1e-17, 5e-17]}, "kT = 3 eV": {"value": 4.2e-16, "with_the_methods'_highest_and_lowest_ionisation_energies": [4e-16, 4.4e-16]}, "kT = 5 eV": {"value": 3.3e-15, "with_the_methods'_highest_and_lowest_ionisation_energies": [3.2e-15, 3.4e-15]}, "kT = 10 eV": {"value": 2.2e-14, "with_the_methods'_highest_and_lowest_ionisation_energies": [2.1e-14, 2.2e-14]}}, "on_G₀W₀'s_levels": {"G₀W₀_levels_[binding_eV,kinetic_eV,electrons,make-up]": [[10.2, 58.4, 1, "39% O 2p, 28% C 2p"], [13.5, 64.3, 3, "91% O 2p"], [14.5, 65.3, 1, "79% O 2p"], [16.7, 50.2, 2, "66% O 2p, 31% C 2p"], [16.7, 61.1, 1, "74% O 2p"], [17.4, 56.9, 1, "67% O 2p, 22% C 2p"], [18.1, 68.4, 2, "70% O 2p, 22% O 2s"], [21.6, 57.1, 1, "63% O 2p"], [22.1, 56.5, 1, "59% O 2p"], [33.2, 79.1, 2, "64% O 2s, 25% C 2p"], [35.4, 70.6, 2, "60% O 2s, 20% C 2s"], [283.6, 435.5, 2, "99% C 1s", "DFT's"], [524.7, 793.8, 4, "100% O 1s", "DFT's"]], "BEB_cross_section_Å²": {"12 eV": 0.0798, "15 eV": 0.31, "20 eV": 1.09, "30 eV": 2.62, "50 eV": 4.2, "70 eV": 4.78, "100 eV": 4.95, "200 eV": 4.29, "500 eV": 2.7, "1000 eV": 1.69}, "its_peak": {"eV": 96, "Å²": 4.95}, "BEB_rate_coefficient_for_Maxwellian_electrons_m³_per_s": {"kT = 2 eV": 5.2e-17, "kT = 3 eV": 5.1e-16, "kT = 5 eV": 4e-15, "kT = 10 eV": 2.6e-14}, "agreement": "Its first level, at 10.16 eV, is 1% above ωB97M-V's vertical ionisation energy. Its peak is 12% above that on Hartree–Fock's levels, and its rate at kT = 3 eV is 20% above theirs."}, "in_ωB97M-V": {"dipole_moment_D": 1.96, "mean_polarisability_Å³": 3.32}, "atoms_in_ωB97X-D3(BJ)_Å": "O 0.000 0.000 0.000; C 1.259 -0.036 0.418; O 1.989 -0.954 0.565; H -0.293 -0.909 -0.195", "run_times": ["ωB97X-D3(BJ) relaxations of a neutral species, with its vibrations, and its single points in four functionals and with spin–orbit coupling, and its ions at that structure, its Hartree–Fock orbitals and its dipole in small fields, in PySCF (4 atoms): 93 s on 4 vCPUs (AMD EPYC).", "ωB97X-D3(BJ) single points of a neutral and its cation, with the neutral's Hartree–Fock orbitals and G0W0 levels, in PySCF (4 atoms): 11 s on 4 vCPUs (AMD EPYC)."]}